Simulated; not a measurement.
{"material": "amorphous SiO₂/largely crystalline HfO₂ with an oxide layer of 75% Ba and 25% Mg", "family": "dipole layers between amorphous silica and largely crystalline hafnia", "design": {"dopant": "Ba", "codopant": "Mg", "share": 25}, "added_cations_1e14_per_cm2": {"Ba": 5.44, "Mg": 1.81}, "method": "Learned potentials made this structure. NEP89 quenched the two films, and PET-MAD relaxed them, and then, with every mass set to 25 u, melted the middle of the stack at 5000 K, held it at 3200 K for 4.5 ps, cooled it to 1400 K in 9 ps and then to 100 K, and relaxed it. r²SCAN at 500 eV (PAW, Γ point, dipole correction) then relaxed it for up to 12 steps, towards 0.12 eV/Å. Atoms tagged 0 stayed where the potentials put them, and those tagged 2 moved as one body. The undoped stacks' and crystalline oxides' values were calculated beforehand in the DFT code, with the same PAW files. A threshold shift is the vacuum step of a blank, which is the same stack with a layer of HfO₂, less this stack's.", "check_against_measurements": "This method missed its check: for six elements, differences between mean shifts were 0.32 V off, where 0.25 was allowed and predicting no change gives 0.44. That supports a large change's direction, and not its size. The other quantities are unchecked. No measured shift was compared for Ba.", "limits": "There is no silicon channel, gate metal or fixed charge, and the layer was put at the interface by hand. The potentials have no explicit long-range electrostatics. PET-MAD's energies favour large dipoles more than r²SCAN's do, so it probably exaggerates differences between layers. The slab's free faces can set its gap. The melt's height is fixed by an assumed volume for each oxide, which the added thickness mostly repeats.", "note": "This is one small glass. Its step scatters from glass to glass by 0.6 to 1.2 V, depending on the layer, so only the mean of many is a prediction. A state's shares are as the DFT code divides it among the atoms, and another division would give other shares.", "zero_of_the_shifts": "The blank only adds HfO₂ to HfO₂, which should shift nothing, yet its vacuum step lies 0.26 ± 0.05 V from that of the stack with no layer, for an unknown cause. So the zero of these shifts is unsure by about that much, and those from the blank were mostly more negative than the measured ones.", "threshold_shift_of_all_cells_V": {"mean": -1.314, "standard_error": 0.082, "cells": 126, "mean_from_the_stack_with_no_layer": -1.048}, "r2SCAN": {"vacuum_step_hafnia_less_silica_eV": -0.424, "slab_gap_eV": 3.646, "highest_filled_state_shares": {"Si": 0.0, "O": 0.94, "Hf": 0.05, "Mg": 0.0, "Ba": 0.01}, "lowest_empty_state_shares": {"Si": 0.01, "O": 0.5, "Hf": 0.33, "Mg": 0.03, "Ba": 0.13}, "threshold_shift_V": -0.968, "largest_force_left_eV_per_angstrom": 0.094, "dopants": {"Ba": {"effective_coordination_number": 5.42, "oxygen_bond_angstrom": 2.688, "share_of_its_oxygens_on_Si": 0.57, "share_of_its_oxygens_on_Hf": 0.46}, "Mg": {"effective_coordination_number": 4.01, "oxygen_bond_angstrom": 2.02, "share_of_its_oxygens_on_Si": 0.0, "share_of_its_oxygens_on_Hf": 1.0}}, "Si_O_Si_bridges": 44, "oxygens_on_one_Si": 8, "O_O_bonds": 0}, "structure_from_the_learned_potentials": {"cell_angstrom": [10.5, 10.5, 29.0], "elements": "Si O O O O O O O O O Si Si O Si O O O O O Si O O Si Si Si O O Si O O O O O Si Si Si Si O O O Si O Si O O Si O Si O O O O O O O Si Si O O Si O Si Si O O Si O O O O O Si Hf Hf O Hf Hf O O O Hf O Hf O O O O O O O O O O O Hf Hf O O O O O O O O O O O Hf O O O Hf O Hf Hf O Hf O O Hf O Hf Hf O O Hf O O Hf O O Hf Hf O Hf O O O Hf O Hf O O Hf O Mg Ba Ba O O O Ba O Ba Ba O O Ba Mg O", "tags": "0100100000001111101000011001101000111101010101101010101100100110000111101112121222122222222111221122211212211212121112121222111221112121111212211111111111111111", "positions_angstrom": [[1.001, 0.464, 6.079], [0.837, 9.322, 9.768], [0.733, 9.462, 5.453], [10.414, 1.648, 5.738], [2.686, 8.724, 11.533], [9.079, 9.995, 8.416], [3.467, 5.588, 7.292], [7.79, 6.24, 5.091], [2.524, 7.428, 5.466], [0.857, 7.606, 7.404], [3.625, 1.691, 6.543], [9.263, 5.832, 5.674], [10.104, 2.64, 11.906], [4.15, 9.427, 11.577], [1.877, 4.028, 18.1], [7.774, 4.138, 12.226], [7.363, 6.681, 11.648], [1.061, 4.887, 7.641], [0.722, 0.088, 12.05], [0.24, 6.236, 8.034], [2.949, 3.075, 7.03], [9.174, 3.035, 7.771], [0.988, 7.881, 5.802], [8.393, 5.649, 12.413], [3.354, 2.845, 10.561], [4.939, 6.402, 5.143], [7.831, 2.153, 5.713], [0.536, 1.488, 11.228], [0.171, 6.456, 9.601], [4.55, 7.909, 7.223], [7.903, 1.633, 12.79], [6.599, 3.22, 7.771], [0.977, 0.293, 7.685], [2.572, 4.368, 7.904], [8.417, 2.656, 11.71], [0.045, 10.411, 8.903], [0.553, 6.421, 11.174], [7.49, 9.029, 10.291], [10.41, 6.859, 5.081], [5.352, 8.319, 11.863], [3.802, 6.824, 6.258], [7.894, 2.419, 10.156], [9.294, 2.764, 6.147], [7.861, 4.816, 9.385], [5.089, 1.95, 5.875], [6.547, 7.868, 10.893], [3.003, 3.99, 9.42], [7.906, 3.385, 8.748], [2.024, 2.053, 10.978], [3.947, 0.714, 7.776], [4.116, 0.008, 12.7], [9.305, 6.053, 7.298], [10.346, 1.221, 9.816], [6.349, 5.993, 7.253], [1.953, 5.819, 11.536], [9.441, 6.854, 15.095], [7.565, 9.588, 8.747], [6.233, 4.165, 5.316], [0.268, 7.908, 11.849], [6.339, 5.727, 5.646], [6.504, 0.295, 8.521], [4.94, 0.593, 9.044], [1.144, 9.158, 11.349], [2.498, 0.951, 5.631], [7.126, 8.416, 7.728], [6.422, 2.822, 6.184], [9.533, 4.225, 5.422], [9.888, 5.514, 11.866], [5.759, 7.213, 9.575], [4.619, 1.973, 9.918], [4.508, 9.897, 10.03], [5.906, 7.376, 7.958], [5.088, 2.878, 19.751], [1.747, 3.042, 19.877], [8.899, 1.414, 18.097], [8.751, 6.974, 23.49], [5.161, 7.998, 19.72], [1.748, 8.228, 21.906], [9.284, 8.414, 15.083], [1.751, 0.254, 22.1], [3.5, 9.64, 22.389], [5.25, 8.228, 21.908], [5.312, 2.167, 16.661], [0.003, 5.824, 23.913], [3.5, 3.018, 23.861], [8.75, 5.502, 22.104], [0.0, 8.264, 23.862], [5.249, 2.978, 21.904], [6.996, 3.016, 23.86], [7.0, 8.267, 23.865], [3.502, 0.577, 23.914], [3.468, 5.868, 16.372], [3.514, 4.238, 20.27], [9.078, 9.045, 18.128], [3.501, 4.389, 22.389], [0.0, 9.639, 22.392], [4.788, 9.028, 18.011], [1.691, 9.657, 18.172], [0.001, 3.016, 23.858], [6.999, 0.577, 23.919], [1.751, 2.979, 21.904], [7.867, 6.446, 19.175], [0.77, 3.618, 15.794], [3.501, 5.827, 23.916], [0.004, 6.966, 20.077], [8.75, 8.229, 21.908], [5.252, 0.253, 22.1], [10.32, 0.016, 18.581], [6.393, 6.431, 16.171], [5.249, 5.503, 22.101], [10.488, 9.526, 20.285], [7.0, 9.639, 22.394], [0.509, 6.285, 15.16], [1.752, 6.974, 23.488], [9.002, 2.95, 19.504], [3.291, 1.684, 19.822], [8.789, 7.978, 19.826], [8.749, 0.252, 22.105], [3.356, 1.247, 16.878], [5.251, 1.724, 23.488], [5.394, 6.236, 18.677], [8.75, 1.725, 23.489], [5.25, 6.974, 23.49], [6.999, 5.828, 23.914], [6.435, 0.98, 15.62], [3.65, 0.115, 18.552], [4.588, 3.758, 18.0], [0.001, 0.577, 23.915], [1.752, 1.726, 23.487], [3.543, 9.423, 20.267], [3.303, 6.937, 19.867], [1.592, 7.978, 19.721], [6.999, 4.39, 22.389], [1.549, 6.677, 17.943], [0.001, 4.39, 22.388], [0.016, 4.108, 20.298], [7.043, 3.559, 19.879], [6.93, 8.986, 20.218], [7.282, 5.443, 17.585], [1.753, 5.504, 22.097], [0.343, 5.147, 17.04], [3.496, 8.268, 23.859], [8.75, 2.978, 21.906], [3.464, 5.542, 18.368], [9.016, 6.146, 16.546], [2.543, 3.015, 16.467], [2.286, 8.095, 15.877], [8.717, 2.372, 15.553], [9.218, 4.147, 17.925], [3.941, 3.536, 11.863], [6.701, 3.716, 16.48], [7.102, 9.023, 16.402], [0.323, 1.671, 19.647], [5.65, 4.782, 10.299], [1.837, 4.329, 13.418], [5.481, 1.282, 18.548], [4.177, 3.276, 15.268], [5.458, 1.849, 13.265], [5.095, 4.997, 15.8], [8.522, 6.035, 13.97]]}, "structure_after_r2SCAN": {"cell_angstrom": [10.5, 10.5, 29.0], "elements": "Si O O O O O O O O O Si Si O Si O O O O O Si O O Si Si Si O O Si O O O O O Si Si Si Si O O O Si O Si O O Si O Si O O O O O O O Si Si O O Si O Si Si O O Si O O O O O Si Hf Hf O Hf Hf O O O Hf O Hf O O O O O O O O O O O Hf Hf O O O O O O O O O O O Hf O O O Hf O Hf Hf O Hf O O Hf O Hf Hf O O Hf O O Hf O O Hf Hf O Hf O O O Hf O Hf O O Hf O Mg Ba Ba O O O Ba O Ba Ba O O Ba Mg O", "tags": "0100100000001111101000011001101000111101010101101010101100100110000111101112121222122222222111221122211212211212121112121222111221112121111212211111111111111111", "positions_angstrom": [[1.001, 0.464, 6.079], [0.814, 9.315, 9.762], [0.733, 9.462, 5.453], [10.414, 1.648, 5.738], [2.665, 8.734, 11.51], [9.079, 9.995, 8.416], [3.467, 5.588, 7.292], [7.79, 6.24, 5.091], [2.524, 7.428, 5.466], [0.857, 7.606, 7.404], [3.625, 1.691, 6.543], [9.263, 5.832, 5.674], [10.019, 2.608, 11.904], [4.116, 9.469, 11.512], [1.26, 3.559, 18.134], [7.664, 4.08, 12.152], [7.241, 6.645, 11.623], [1.061, 4.887, 7.641], [0.672, 0.076, 12.042], [0.24, 6.236, 8.034], [2.949, 3.075, 7.03], [9.174, 3.035, 7.771], [0.988, 7.881, 5.802], [8.246, 5.594, 12.392], [3.315, 2.847, 10.591], [4.939, 6.402, 5.143], [7.831, 2.153, 5.713], [0.494, 1.487, 11.236], [0.212, 6.431, 9.616], [4.55, 7.909, 7.223], [7.797, 1.565, 12.745], [6.599, 3.22, 7.771], [0.977, 0.293, 7.685], [2.572, 4.368, 7.904], [8.336, 2.602, 11.694], [0.041, 10.417, 8.903], [0.483, 6.396, 11.223], [7.467, 9.014, 10.286], [10.41, 6.859, 5.081], [5.31, 8.368, 11.866], [3.802, 6.824, 6.258], [7.868, 2.389, 10.117], [9.294, 2.764, 6.147], [7.872, 4.817, 9.379], [5.089, 1.95, 5.875], [6.488, 7.879, 10.889], [2.966, 3.983, 9.426], [7.906, 3.385, 8.748], [1.976, 2.083, 11.029], [3.947, 0.714, 7.776], [4.061, 0.158, 12.513], [9.305, 6.053, 7.298], [10.351, 1.233, 9.8], [6.349, 5.993, 7.253], [1.831, 5.757, 11.701], [9.036, 6.619, 15.201], [7.565, 9.588, 8.747], [6.233, 4.165, 5.316], [0.236, 7.91, 11.849], [6.339, 5.727, 5.646], [6.504, 0.295, 8.521], [4.937, 0.597, 9.041], [1.118, 9.151, 11.342], [2.498, 0.951, 5.631], [7.126, 8.416, 7.728], [6.422, 2.822, 6.184], [9.533, 4.225, 5.422], [9.749, 5.553, 11.878], [5.718, 7.219, 9.566], [4.576, 1.962, 9.922], [4.497, 9.852, 9.953], [5.906, 7.376, 7.958], [4.484, 2.381, 19.766], [1.125, 2.552, 19.906], [8.322, 0.96, 18.079], [8.13, 6.446, 23.516], [4.544, 7.528, 19.722], [1.126, 7.7, 21.931], [8.884, 8.18, 15.261], [1.13, -0.274, 22.126], [2.879, 9.112, 22.415], [4.629, 7.7, 21.933], [4.748, 1.714, 16.663], [-0.618, 5.296, 23.939], [2.879, 2.489, 23.886], [8.129, 4.974, 22.13], [-0.621, 7.736, 23.888], [4.628, 2.45, 21.93], [6.375, 2.488, 23.886], [6.378, 7.739, 23.891], [2.88, 0.049, 23.94], [2.826, 5.312, 16.389], [2.904, 3.744, 20.285], [8.421, 8.594, 18.184], [2.879, 3.861, 22.415], [-0.621, 9.111, 22.418], [4.14, 8.545, 17.984], [1.091, 9.207, 18.184], [-0.62, 2.488, 23.884], [6.378, 0.049, 23.944], [1.13, 2.451, 21.93], [7.229, 5.973, 19.196], [0.258, 3.272, 15.765], [2.88, 5.298, 23.942], [-0.602, 6.486, 20.046], [8.128, 7.7, 21.933], [4.631, -0.275, 22.126], [9.719, -0.478, 18.604], [5.845, 6.025, 16.123], [4.628, 4.975, 22.127], [9.878, 9.037, 20.306], [6.379, 9.111, 22.42], [0.075, 6.006, 15.272], [1.131, 6.446, 23.513], [8.402, 2.496, 19.485], [2.68, 1.202, 19.837], [8.17, 7.491, 19.854], [8.128, -0.276, 22.131], [2.778, 0.799, 16.871], [4.63, 1.196, 23.514], [4.775, 5.784, 18.615], [8.129, 1.197, 23.515], [4.629, 6.446, 23.516], [6.378, 5.3, 23.94], [5.934, 0.617, 15.596], [3.044, -0.334, 18.56], [3.965, 3.255, 18.013], [-0.62, 0.049, 23.94], [1.13, 1.198, 23.513], [2.944, 8.941, 20.267], [2.722, 6.445, 19.941], [1.002, 7.497, 19.761], [6.378, 3.862, 22.415], [1.03, 6.235, 18.006], [-0.62, 3.862, 22.414], [-0.599, 3.616, 20.317], [6.442, 3.041, 19.909], [6.299, 8.497, 20.242], [6.778, 5.047, 17.522], [1.132, 4.976, 22.123], [-0.167, 4.748, 17.059], [2.875, 7.74, 23.885], [8.128, 2.45, 21.931], [2.877, 5.054, 18.443], [8.517, 5.801, 16.559], [2.023, 2.62, 16.487], [1.905, 7.69, 16.021], [8.292, 1.965, 15.654], [8.663, 3.712, 17.888], [3.924, 3.568, 11.862], [6.128, 3.31, 16.523], [6.532, 8.665, 16.412], [-0.289, 1.187, 19.651], [5.61, 4.758, 10.246], [1.59, 4.182, 13.56], [4.886, 0.796, 18.546], [3.662, 2.848, 15.26], [5.362, 1.934, 13.315], [4.527, 4.574, 15.881], [8.216, 5.902, 13.958]]}, "run_times": ["melt and quench of 2 cells with the learned potential PET-MAD, 64 runs (160 atoms): 1,938 to 5,224 s each on 4 vCPUs (AMD EPYC, Intel Xeon).", "r²SCAN relaxation, 127 runs (160 atoms): 118 to 1,087 s each on 16 vCPUs (AMD EPYC, Intel Xeon).", "HSE06 single point, 4 runs (160 atoms): 480 to 941 s each on 16 vCPUs (AMD EPYC, Intel Xeon)."]}